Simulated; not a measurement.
{"formula": "Cs3SbO3", "space_group": "P2_13", "property": "spin–orbit splittings at the band edges", "method": {"name": "r²SCAN with spin–orbit coupling", "program": "dft", "known_error": "In our tests on 11 semiconductors with no atom heavier than tellurium, r²SCAN's split-off energies were typically 5% under the measured ones (in Carrier and Wei, arXiv:cond-mat/0403409), while its gaps are usually too narrow, and its spin splittings have had only one test against measurement (Sakano et al., arXiv:1205.3005)."}, "notes": ["The bands, and so the gap, were made self-consistent with spin–orbit coupling, with no atom moved.", "Coordinates of k are in the reciprocal axes of the conventional cell.", "The remaining notes are on the crystal's structure and ground state.", "The gap in r²SCAN+rVV10 is typically 20 to 30% too narrow, by our tests."], "caution": "The crystal's structure or ground state is in some doubt; see the notes after the results.", "structure": {"cell": {"a": 9.078}, "sites": [["Cs", "4a", 0.02, 0.02, 0.02], ["Cs", "4a", 0.2736, 0.2736, 0.2736], ["Cs", "4a", 0.7779, 0.7779, 0.7779], ["Sb", "4a", 0.5046, 0.5046, 0.5046], ["O", "12b", 0.0057, 0.2062, 0.4595]], "relaxed_in": "r²SCAN+rVV10", "starting_structure": "a measured one from the Crystallography Open Database"}, "values": {"r²SCAN_gap_without_the_coupling_eV": 3.6, "r²SCAN_gap_with_the_coupling_eV": 3.6, "valence_top_at": "R", "conduction_bottom_at": "near k = (0.48, 0, 0)", "valence_spin_splitting_meV": 0, "valence_spin_splitting_coefficient_α_eV_Å": "under 0.05", "conduction_spin_splitting_meV": 3}, "ground_state": {"method": "r²SCAN+rVV10", "program": "dft", "energy_above_hull_meV_per_atom": 0, "magnetic_order": "none"}, "notes_on_the_results": {"notes": ["Without the coupling, neither edge is a threefold level that lies clear of the other bands, so no split-off energy is given.", "Spins at the valence edge: the band's two branches lie within 1 meV of each other. Near R they have no splitting that is linear in k, or one with a coefficient under 0.05 eV Å.", "Spins at the conduction edge: the band's two branches lie 2.7 meV apart. The edge lies 0.014 Å⁻¹ from X, where time reversal makes them meet, and 2.1 meV lower than the band there. At X the level is fourfold, or nearly, so no one linear coefficient describes it. In the directions that were tried, a step of 0.004 Å⁻¹ parts the two levels nearest the gap as an α of up to 0.26 eV Å would, which doesn't count.", "The remaining notes are on the crystal's structure and ground state.", "Learned potentials relaxed some other structures of this formula and put them higher, and DFT didn't calculate them, so one may still be lower."]}, "run_times": {"this_property": ["r²SCAN single point, 2 runs (28 atoms): 27 s (3×3×3 k-mesh) and 40 s (54 k-points) on 4 vCPUs (AMD EPYC).", "r²SCAN single point with band energies, 3 runs (28 atoms, 3×3×3 k-mesh): from 17 s (bands at 11 k-points) to 59 s (bands at 59 k-points) on 16 vCPUs (AMD EPYC), summing to 1.9 min.", "r²SCAN+SOC single point with band energies (28 atoms, 3×3×3 k-mesh, with a search for the band edges over many further k-points): 2.0 min on 16 vCPUs (AMD EPYC).", "Together these used 66 vCPU-minutes."]}}